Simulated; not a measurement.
{"formula": "La3Ir2Zn", "space_group": "Pnma", "property": "relaxed structure and formation energy", "method": {"name": "r²SCAN", "program": "our DFT code", "known_error": "On alloys and other crystals with few anions or none in our tests, it missed measured formation enthalpies by 0.05 eV per atom and volumes by 1.5% on average. Its competing phases and elements may have used any of our builds. Put on one zero, their energies agreed within 0.13 meV per atom in nine of ten, but about one magnetic run in fifty ended in another state."}, "notes": ["The values with spin–orbit coupling rest on a further run, with no atom moved. All the others leave it out. In our tests on six compounds, our DFT code and VASP differed by 0.01 eV per atom on average in the coupling's effect on the formation energy.", "The hull is built from a list of measured and predicted phases of these elements, in the same method. Most of those were relaxed by a learned potential and then loosely by DFT, which in a few left the potential's cell as it was.", "In our tests the cohesive energies of 22 transition metals missed by 0.4 eV per atom on average, and a compound carries its elements' errors in proportion.", "The states at the Fermi level are averaged over about 0.1 eV.", "A label such as La1 counts that element's sites, in the structure's order.", "The formation energy is relative to double hcp La, fcc Ir and hcp Zn.", "Our list of phases has no other structure of this formula, so none was compared."], "values": {"formation_energy_eV_per_atom": -0.664, "energy_above_hull_meV_per_atom": 24, "cohesive_energy_eV_per_atom": 5.25, "band_gap_eV": 0.0, "states_at_fermi_level_per_eV_per_atom": 0.8, "unenhanced_sommerfeld_coefficient_mJ_per_K2_per_mol_of_atoms": 1.87, "density_g_per_cm3": 9.43, "volume_Å3_per_atom": 25.42, "magnetic_order": "none", "formation_energy_with_spin_orbit_eV_per_atom": -0.644, "band_gap_with_spin_orbit_eV": 0.0, "states_at_fermi_level_with_spin_orbit_per_eV_per_atom": 0.8, "dimensions_of_bonding": 3, "is_polar": false, "nearest_neighbours_Å": {"Ir–Zn": 2.58, "La–Ir": 2.82}, "neighbours": {"La1": "5 Ir (2 at 3.00, 2 at 3.14 and 1 at 3.32 Å), 1 Zn at 3.15 Å and 9 La at 3.82 to 4.23 Å", "La2": "4 Ir (2 at 2.82, 1 at 3.14 and 1 at 3.56 Å), 2 Zn at 3.07 Å and 6 La at 3.76 to 3.91 Å", "La3": "5 Ir (2 at 2.96, 1 at 3.36 and 2 at 3.38 Å), 3 Zn (1 at 3.12 and 2 at 3.15 Å) and 4 La (2 at 3.76, 1 at 3.78 and 1 at 3.92 Å)", "Ir1": "1 Zn at 2.68 Å and 7 La at 2.82 to 3.38 Å", "Ir2": "2 Zn at 2.58 Å (106° apart) and 7 La at 2.96 to 3.56 Å", "Zn": "3 Ir (2 at 2.58 and 1 at 2.68 Å) and 6 La (2 at 3.07, 1 at 3.12 and 3 at 3.15 Å)"}, "lowest_mixture_of_other_formulas": [{"formula": "La5Ir3", "space_group": "P4/ncc", "share_of_atoms": 0.571, "formation_energy_eV_per_atom": -0.729, "structure_is_from": "the Materials Project"}, {"formula": "LaIrZn", "space_group": "Pnma", "share_of_atoms": 0.357, "formation_energy_eV_per_atom": -0.681, "structure_is_by_analogy": true}, {"formula": "LaZn2", "space_group": "Imma", "share_of_atoms": 0.071, "formation_energy_eV_per_atom": -0.4, "structure_is_from": "the Materials Project"}], "energy_above_that_mixture_meV_per_atom": 24}, "structure": {"cell": {"a": 12.323, "b": 4.122, "c": 12.014}, "sites": [["La", "4c", 0.0654, 0.25, 0.1265], ["La", "4c", 0.1923, 0.25, 0.8284], ["La", "4c", 0.3798, 0.25, 0.0775], ["Ir", "4c", 0.3198, 0.25, 0.488], ["Ir", "4c", 0.481, 0.25, 0.8177], ["Zn", "4c", 0.1295, 0.25, 0.3799]], "relaxed_in": "r²SCAN", "before_relaxation": {"source": "a calculated one from the Alexandria database", "space_group": "Pnma", "cell": {"a": 12.26, "b": 4.143, "c": 12.109}, "sites": [["La", "4c", 0.061, 0.25, 0.1262], ["La", "4c", 0.1961, 0.25, 0.8265], ["La", "4c", 0.3748, 0.25, 0.0771], ["Ir", "4c", 0.3178, 0.25, 0.4891], ["Ir", "4c", 0.4871, 0.25, 0.8123], ["Zn", "4c", 0.1249, 0.25, 0.3799]]}}, "notes_on_the_results": {"notes": ["DFT reaches this structure both by itself and after a learned potential has taken the relaxation's first steps. No distortion of lower symmetry was looked for, except any that an order of spins or orbitals brings, so the crystal may be unstable against one.", "The relaxed crystal is itself among the listed phases, one from Alexandria.", "No lower state came from starting with parallel or opposed spins."]}, "run_times": {"relaxation_and_ground_state": ["The learned potential PET-MAD, first guess at the structure, which DFT may not use (24 atoms): 18 s on 4 vCPUs (AMD EPYC).", "Our DFT code, r²SCAN single point, 3 runs (24 atoms): from 40 s (48 k-points, light settings) to 3.3 min (20 k-points, spin-polarised) on 4 vCPUs, summing to 4.7 min.", "Our DFT code, r²SCAN single point, 12 runs: from 12 s to 1.8 min (both of those: 24 atoms, 48 k-points, spin-polarised, light settings) on 16 vCPUs, summing to 10 min.", "Our DFT code, r²SCAN relaxation, 2 runs (24 atoms): 14 s (32 k-points, 5 steps) and 60 s (84 k-points, 8 steps) on 16 vCPUs (AMD EPYC).", "Our DFT code, r²SCAN single point with band energies (24 atoms, 90 k-points, bands at 94 k-points): 2.1 min on 16 vCPUs (Intel Xeon).", "Our DFT code, r²SCAN single point with density of states (24 atoms, 32 k-points, 256-point k-mesh for the density of states): 18 s on 16 vCPUs (AMD EPYC).", "Our DFT code, r²SCAN+SOC single point with density of states (24 atoms, 32 k-points, 256-point k-mesh for the density of states): 86 s on 16 vCPUs (AMD EPYC).", "Together these used 4.4 vCPU-hours."]}}